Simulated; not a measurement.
{"material": "amorphous SiO₂/largely crystalline HfO₂ with an oxide layer of 50% Al and 50% Hg", "family": "dipole layers between amorphous silica and largely crystalline hafnia", "design": {"dopant": "Hg", "codopant": "Al", "share": 50}, "added_cations_1e14_per_cm2": {"Al": 3.63, "Hg": 3.63}, "method": "Learned potentials made this structure. NEP89 quenched the two films, and PET-MAD relaxed them, and then, with every mass set to 25 u, melted the middle of the stack at 5000 K, held it at 3200 K for 4.5 ps, cooled it to 1400 K in 9 ps and then to 100 K, and relaxed it. r²SCAN at 500 eV (PAW, Γ point, dipole correction) then relaxed it for up to 12 steps, towards 0.12 eV/Å. Atoms tagged 0 stayed where the potentials put them, and those tagged 2 moved as one body. The undoped stacks' and crystalline oxides' values were calculated beforehand in the DFT code, with the same PAW files. A threshold shift is the vacuum step of a blank, which is the same stack with a layer of HfO₂, less this stack's.", "check_against_measurements": "This method missed its check: for six elements, differences between mean shifts were 0.32 V off, where 0.25 was allowed and predicting no change gives 0.44. That supports a large change's direction, and not its size. The other quantities are unchecked. Measured with Al alone, in other stacks: +40 mV for each 10¹⁴/cm² (Suarez-Segovia et al., IEEE Electron Device Letters), and +0.12 V for 0.56 nm of its oxide (Zheng et al., IEEE Transactions on Electron Devices, 2022). No measured shift was compared for Hg.", "limits": "There is no silicon channel, gate metal or fixed charge, and the layer was put at the interface by hand. The potentials have no explicit long-range electrostatics. PET-MAD's energies favour large dipoles more than r²SCAN's do, so it probably exaggerates differences between layers. The slab's free faces can set its gap. The melt's height is fixed by an assumed volume for each oxide, which the added thickness mostly repeats.", "note": "This is one small glass. Its step scatters from glass to glass by 0.6 to 1.2 V, depending on the layer, so only the mean of many is a prediction. A state's shares are as the DFT code divides it among the atoms, and another division would give other shares.", "zero_of_the_shifts": "The blank only adds HfO₂ to HfO₂, which should shift nothing, yet its vacuum step lies 0.26 ± 0.05 V from that of the stack with no layer, for an unknown cause. So the zero of these shifts is unsure by about that much, and those from the blank were mostly more negative than the measured ones.", "threshold_shift_of_all_cells_V": {"mean": -0.323, "standard_error": 0.075, "cells": 103, "mean_from_the_stack_with_no_layer": -0.052}, "left_out_of_the_mean_because": "the gap was under 0.2 eV", "r2SCAN": {"vacuum_step_hafnia_less_silica_eV": -0.447, "slab_gap_eV": 0.049, "highest_filled_state_shares": {"O": 0.94, "Si": 0.0, "Hf": 0.04, "Hg": 0.01, "Al": 0.0}, "lowest_empty_state_shares": {"O": 0.61, "Si": 0.0, "Hf": 0.01, "Hg": 0.36, "Al": 0.0}, "threshold_shift_V": -1.498, "largest_force_left_eV_per_angstrom": 0.257, "dopants": {"Al": {"effective_coordination_number": 4.16, "oxygen_bond_angstrom": 1.794, "share_of_its_oxygens_on_Si": 0.27, "share_of_its_oxygens_on_Hf": 0.67}, "Hg": {"effective_coordination_number": 2.79, "oxygen_bond_angstrom": 2.405, "share_of_its_oxygens_on_Si": 0.55, "share_of_its_oxygens_on_Hf": 0.45}}, "Si_O_Si_bridges": 45, "oxygens_on_one_Si": 6, "O_O_bonds": 1}, "structure_from_the_learned_potentials": {"cell_angstrom": [10.5, 10.5, 29.0], "elements": "O O O O O Si Si O Si Si Si Si O O O O O O Si O O O Si O Si Si O Si Si O O O O O O Si O O O O Si O O O O Si Si Si O O O Si Si Si O O O O O O O Si O O O Si O O Si Si O O Hf Hf O Hf Hf O Hf O O O O O Hf O O O O Hf O O Hf Hf Hf Hf Hf O Hf O O Hf Hf O O O O O O O O Hf O O Hf O Hf O O O O O Hf O O Hf O O O O O Hf O O O O Hf O Hf O O O Hf O Hg O Hg O O Al O O O Al O O Al Hg O O Al Hg", "tags": "111000101010110100111100010011000101110011101011010100111101110001110000212121122211121111122121111122212111222222222221211111122122211121121222111111111111111111", "positions_angstrom": [[7.232, 0.828, 9.598], [1.085, 8.006, 9.508], [9.792, 8.732, 12.757], [3.056, 2.138, 5.406], [9.836, 2.84, 7.699], [6.588, 8.017, 8.656], [9.373, 7.283, 12.224], [6.633, 6.939, 7.452], [2.669, 8.245, 9.362], [5.746, 5.693, 6.964], [5.108, 4.719, 12.964], [9.728, 3.36, 6.145], [9.035, 9.945, 10.692], [3.788, 9.572, 13.005], [7.892, 8.933, 8.501], [2.721, 0.589, 11.023], [4.562, 0.267, 6.574], [6.863, 2.815, 7.639], [6.418, 6.904, 11.662], [1.646, 2.69, 12.132], [5.847, 3.757, 13.98], [6.534, 7.344, 10.115], [1.737, 2.535, 6.24], [1.404, 1.349, 7.316], [3.181, 6.99, 6.819], [0.538, 6.551, 9.954], [0.522, 5.616, 8.648], [4.098, 9.515, 7.44], [9.527, 10.24, 12.221], [4.23, 8.035, 15.067], [2.936, 9.624, 8.592], [5.341, 8.984, 8.329], [10.031, 4.957, 6.27], [0.445, 0.454, 12.139], [1.696, 6.51, 6.418], [1.355, 1.387, 11.231], [3.344, 8.456, 10.789], [2.445, 7.371, 13.161], [3.284, 7.019, 8.454], [5.412, 4.876, 8.325], [3.756, 9.921, 11.414], [0.618, 1.724, 9.807], [6.029, 5.342, 11.782], [1.871, 3.975, 7.008], [3.877, 3.96, 12.224], [6.883, 3.196, 6.044], [1.51, 6.135, 12.719], [2.656, 3.436, 13.155], [3.531, 8.483, 6.317], [1.793, 4.79, 13.574], [0.426, 2.668, 5.284], [4.019, 7.933, 13.39], [5.512, 3.273, 8.439], [0.095, 1.511, 8.272], [9.617, 6.845, 10.667], [7.818, 7.037, 12.479], [1.526, 5.931, 11.1], [10.418, 6.371, 13.102], [6.562, 4.777, 5.915], [5.067, 10.428, 10.629], [6.358, 1.378, 12.198], [8.395, 10.274, 9.254], [9.449, 0.382, 8.174], [4.343, 6.039, 6.239], [8.344, 2.953, 5.437], [6.044, 1.232, 10.644], [5.51, 2.632, 9.934], [5.314, 7.795, 12.393], [0.892, 5.282, 7.11], [4.426, 1.811, 6.197], [4.299, 2.592, 7.62], [5.72, 2.302, 5.349], [7.37, 1.826, 23.286], [9.232, 0.275, 18.451], [2.117, 0.682, 23.705], [0.378, 8.213, 19.64], [3.869, 1.832, 23.285], [4.93, 6.804, 18.868], [4.932, 2.688, 15.652], [2.114, 5.936, 23.713], [0.366, 3.086, 21.707], [9.117, 8.376, 23.655], [5.694, 4.314, 20.009], [2.086, 9.531, 20.019], [2.014, 0.11, 17.908], [5.621, 0.682, 23.709], [3.306, 1.319, 18.891], [3.561, 4.583, 18.34], [0.4, 9.4, 18.027], [7.287, 2.81, 19.517], [0.503, 1.518, 18.19], [0.364, 5.611, 21.898], [3.864, 7.086, 23.283], [7.29, 8.676, 16.023], [9.117, 9.743, 22.176], [3.972, 3.059, 19.605], [5.599, 5.147, 18.033], [5.339, 2.815, 17.725], [9.224, 5.584, 17.945], [9.097, 1.886, 19.788], [9.114, 5.934, 23.716], [0.366, 1.829, 23.286], [5.618, 9.747, 22.18], [5.312, 9.618, 19.918], [5.616, 5.938, 23.712], [1.977, 6.964, 19.148], [8.654, 9.78, 16.771], [2.078, 3.792, 20.168], [7.369, 0.361, 21.888], [5.616, 3.124, 23.66], [9.117, 3.12, 23.668], [2.116, 9.75, 22.177], [2.113, 8.377, 23.649], [0.366, 8.337, 21.696], [7.367, 7.083, 23.285], [0.366, 0.364, 21.89], [9.116, 4.493, 22.193], [7.376, 3.084, 21.707], [5.613, 8.378, 23.655], [6.63, 6.867, 17.056], [3.867, 8.338, 21.697], [0.558, 4.598, 18.091], [0.248, 3.13, 19.573], [3.603, 9.276, 17.893], [2.17, 9.803, 15.946], [5.323, 0.519, 18.38], [9.32, 9.63, 20.05], [7.371, 8.333, 21.699], [3.866, 5.61, 21.9], [4.96, 4.84, 16.129], [3.87, 0.364, 21.893], [5.616, 4.498, 22.19], [2.118, 3.123, 23.66], [5.617, 1.769, 20.04], [7.318, 1.07, 18.272], [9.383, 7.045, 19.114], [0.365, 7.085, 23.282], [10.33, 6.406, 16.301], [3.858, 8.224, 19.58], [9.115, 0.677, 23.706], [9.194, 4.386, 19.98], [7.368, 5.61, 21.899], [2.114, 4.496, 22.189], [3.868, 3.086, 21.703], [8.111, 3.025, 14.592], [5.778, 9.54, 16.888], [1.016, 8.068, 15.939], [7.94, 6.6, 16.403], [6.558, 1.572, 15.016], [2.135, 5.561, 18.029], [8.626, 0.588, 13.203], [4.169, 0.874, 16.392], [3.215, 2.778, 14.504], [4.052, 9.574, 16.137], [2.582, 6.236, 16.454], [6.807, 9.365, 14.263], [4.014, 6.18, 15.515], [8.822, 3.568, 11.59], [4.408, 5.989, 13.79], [7.553, 4.356, 18.006], [6.926, 0.486, 13.638], [9.917, 4.774, 14.97]]}, "structure_after_r2SCAN": {"cell_angstrom": [10.5, 10.5, 29.0], "elements": "O O O O O Si Si O Si Si Si Si O O O O O O Si O O O Si O Si Si O Si Si O O O O O O Si O O O O Si O O O O Si Si Si O O O Si Si Si O O O O O O O Si O O O Si O O Si Si O O Hf Hf O Hf Hf O Hf O O O O O Hf O O O O Hf O O Hf Hf Hf Hf Hf O Hf O O Hf Hf O O O O O O O O Hf O O Hf O Hf O O O O O Hf O O Hf O O O O O Hf O O O O Hf O Hf O O O Hf O Hg O Hg O O Al O O O Al O O Al Hg O O Al Hg", "tags": "111000101010110100111100010011000101110011101011010100111101110001110000212121122211121111122121111122212111222222222221211111122122211121121222111111111111111111", "positions_angstrom": [[7.195, 0.844, 9.481], [1.08, 8.018, 9.522], [9.476, 8.652, 12.763], [3.056, 2.138, 5.406], [9.836, 2.84, 7.699], [6.588, 8.017, 8.656], [9.217, 7.196, 12.159], [6.633, 6.939, 7.452], [2.665, 8.247, 9.356], [5.746, 5.693, 6.964], [4.852, 4.594, 12.765], [9.728, 3.36, 6.145], [8.936, 9.976, 10.686], [3.742, 9.548, 12.989], [7.892, 8.933, 8.501], [2.836, 0.722, 11.023], [4.562, 0.267, 6.574], [6.863, 2.815, 7.639], [6.289, 6.772, 11.594], [1.336, 2.504, 12.25], [5.631, 3.63, 13.759], [6.504, 7.323, 10.1], [1.737, 2.535, 6.24], [1.404, 1.349, 7.316], [3.181, 6.99, 6.819], [0.496, 6.568, 9.925], [0.522, 5.616, 8.648], [4.098, 9.515, 7.44], [9.544, 10.157, 12.176], [4.148, 7.9, 14.942], [2.936, 9.624, 8.592], [5.341, 8.984, 8.329], [10.031, 4.957, 6.27], [0.598, 0.014, 11.94], [1.696, 6.51, 6.418], [1.333, 1.248, 11.217], [3.347, 8.508, 10.774], [2.318, 7.378, 13.073], [3.284, 7.019, 8.454], [5.412, 4.876, 8.325], [3.775, 9.963, 11.414], [0.59, 1.678, 9.826], [5.77, 5.243, 11.593], [1.871, 3.975, 7.008], [3.605, 3.795, 12.085], [6.883, 3.196, 6.044], [1.41, 6.119, 12.652], [2.429, 3.342, 13.111], [3.531, 8.483, 6.317], [1.609, 4.739, 13.492], [0.426, 2.668, 5.284], [3.905, 7.895, 13.282], [5.512, 3.273, 8.439], [0.095, 1.511, 8.272], [9.552, 6.855, 10.599], [7.704, 6.744, 12.411], [1.466, 5.894, 11.05], [10.324, 6.358, 13.022], [6.562, 4.777, 5.915], [5.161, 10.443, 10.757], [6.627, 1.504, 12.095], [8.372, 10.288, 9.219], [9.449, 0.382, 8.174], [4.343, 6.039, 6.239], [8.344, 2.953, 5.437], [6.101, 1.263, 10.604], [5.507, 2.646, 9.94], [5.248, 7.697, 12.374], [0.892, 5.282, 7.11], [4.426, 1.811, 6.197], [4.299, 2.592, 7.62], [5.72, 2.302, 5.349], [7.218, 1.738, 23.058], [9.082, 0.179, 18.242], [1.966, 0.594, 23.477], [0.202, 8.102, 19.428], [3.718, 1.745, 23.057], [4.827, 6.751, 18.589], [4.797, 2.57, 15.525], [1.962, 5.848, 23.485], [0.215, 2.998, 21.478], [8.966, 8.288, 23.426], [5.549, 4.209, 19.781], [1.93, 9.447, 19.751], [1.858, -0.031, 17.781], [5.47, 0.594, 23.48], [3.18, 1.233, 18.621], [3.43, 4.499, 18.115], [0.217, 9.276, 17.805], [7.125, 2.674, 19.318], [0.369, 1.391, 18.015], [0.213, 5.523, 21.67], [3.713, 6.998, 23.055], [7.182, 8.624, 15.739], [8.966, 9.656, 21.948], [3.819, 2.95, 19.392], [5.464, 5.053, 17.851], [5.194, 2.735, 17.534], [9.093, 5.422, 17.829], [8.946, 1.788, 19.577], [8.963, 5.846, 23.488], [0.215, 1.741, 23.058], [5.467, 9.659, 21.952], [5.171, 9.494, 19.708], [5.465, 5.85, 23.484], [1.829, 6.869, 18.914], [8.53, 9.661, 16.535], [1.931, 3.722, 19.917], [7.218, 0.273, 21.66], [5.465, 3.036, 23.432], [8.966, 3.033, 23.44], [1.965, 9.662, 21.948], [1.962, 8.289, 23.421], [0.214, 8.249, 21.468], [7.216, 6.995, 23.057], [0.214, 0.276, 21.662], [8.965, 4.405, 21.965], [7.225, 2.996, 21.479], [5.462, 8.29, 23.427], [6.561, 6.72, 16.726], [3.716, 8.25, 21.469], [0.431, 4.457, 17.844], [0.113, 2.997, 19.36], [3.52, 9.204, 17.694], [2.077, 9.731, 15.77], [5.194, 0.373, 18.204], [9.164, 9.526, 19.819], [7.22, 8.245, 21.47], [3.714, 5.522, 21.672], [4.866, 4.777, 15.934], [3.719, 0.276, 21.664], [5.465, 4.41, 21.962], [1.967, 3.036, 23.432], [5.455, 1.654, 19.832], [7.163, 0.946, 18.079], [9.204, 6.94, 18.913], [0.214, 6.997, 23.054], [10.211, 6.408, 16.233], [3.709, 8.109, 19.372], [8.964, 0.589, 23.478], [9.081, 4.3, 19.715], [7.217, 5.522, 21.671], [1.962, 4.409, 21.961], [3.717, 2.998, 21.475], [7.734, 3.482, 14.722], [5.686, 9.415, 16.646], [0.888, 8.039, 15.778], [7.806, 6.422, 16.115], [6.586, 1.639, 14.969], [1.985, 5.452, 17.823], [8.856, 0.71, 13.156], [4.14, 0.76, 16.119], [3.026, 2.76, 14.463], [3.942, 9.476, 15.944], [2.385, 6.079, 16.213], [6.84, 9.481, 14.021], [3.857, 6.061, 15.337], [8.76, 3.257, 12.042], [4.168, 5.84, 13.605], [7.406, 4.233, 17.77], [7.128, 0.638, 13.591], [9.995, 4.777, 14.879]]}, "run_times": ["melt and quench of 2 cells with the learned potential PET-MAD, 64 runs (162 atoms): 2,296 to 6,358 s each on 4 vCPUs (AMD EPYC, Intel Xeon).", "r²SCAN relaxation, 126 runs (162 atoms): 115 to 1,462 s each on 16 vCPUs (AMD EPYC, Intel Xeon).", "HSE06 single point, 4 runs (162 atoms): 617 to 666 s each on 16 vCPUs (AMD EPYC)."]}